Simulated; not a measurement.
{"formula": "MgTaF6", "space_group": "C2/m", "property": "band gap", "method": {"name": "HSE06, without phonons or spin–orbit coupling", "program": "dft", "known_error": "In our one test on a magnet of a 4d or 5d metal HSE06's gap was about 2 eV wider than the measured one, and in 44 magnetic insulators of 3d metals it missed by 0.7 eV on average."}, "notes": ["The least direct gap is taken within one spin.", "HSE06's band edges were sought on its k-mesh, at points where the ground state's bands lie at or near their edges, and where its own levels pointed to a narrower gap. So a place that symmetry doesn't fix is usually taken from those bands, and is only rough.", "Spin–orbit coupling, which is left out, may change this gap.", "An atomic sphere holds only a third to three quarters of a 4d or 5d ion's spin.", "Coordinates of k are in the reciprocal axes of the conventional cell.", "The remaining notes are on the crystal's structure and ground state.", "The magnetic orders were compared without spin–orbit coupling, which is strong on Ta, and can change which is lowest.", "r²SCAN can choose the wrong magnetic order, or give one to a crystal that really has none."], "caution": "The crystal's structure or ground state is in some doubt; see the notes after the results.", "structure": {"cell": {"a": 8.987, "b": 5.749, "c": 5.218, "beta": 120.56}, "sites": [["Mg", "2a", 0, 0, 0], ["Ta", "2d", 0, 0.5, 0.5], ["F", "4i", 0.2453, 0, 0.3213], ["F", "8j", 0.0485, 0.2436, 0.7852]], "relaxed_in": "r²SCAN", "starting_structure": "a guess, made by putting other elements into a structure that a learned potential had relaxed, and scaling its cell"}, "values": {"band_gap_eV": 2.28, "gap_type": "indirect", "valence_top_at": "near k = (0, 0.42, 0.5)", "conduction_bottom_at": "Γ", "least_direct_gap_eV": 2.36, "least_direct_gap_at": "zone-boundary point k = (0.5, 0.5, −0.5)", "band_gap_with_spin_orbit_eV": null, "sizes_of_the_largest_moments_within_atomic_spheres_μB": {"Ta": 0.41}}, "ground_state": {"method": "r²SCAN", "program": "dft", "energy_above_hull_meV_per_atom": 74, "band_gap_eV": 0.97, "band_gap_with_spin_orbit_eV": 0.9, "magnetic_order": "ferromagnetic", "kind_of_order_is_decided_in_this_method": false}, "notes_on_the_results": {"notes": ["Both edges belong to the majority spin.", "HSE06 with spin–orbit coupling isn't set up here for magnets. The change that the coupling makes in r²SCAN would leave a gap of 2.21 eV, but what it does to this partly filled shell there needn't hold in HSE06.", "The remaining notes are on the crystal's structure and ground state.", "The crystal's relaxation began in space group Fm-3m with 8 atoms in the primitive cell, and didn't keep that symmetry.", "The magnetic order is undecided, since the lowest states are too close to rank with confidence.", "The gap depends on the order: in r²SCAN and on the same k-points, another state, with opposed spins and no net moment, has a gap that is 0.06 eV wider."]}, "run_times": {"this_property": ["HSE06 single point with band energies (8 atoms, 60 k-points, bands at 6 k-points, spin-polarised): 28 s on 16 vCPUs (AMD EPYC)."]}}